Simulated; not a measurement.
{"formula": "RbLi7Si2O8", "space_group": "C2/m", "property": "band gap", "method": {"name": "HSE06, without phonons or spin–orbit coupling, but for the values that name the coupling", "program": "dft"}, "notes": ["HSE06's band edges were sought on its k-mesh, at points where the ground state's bands lie at or near their edges, and where its own levels pointed to a narrower gap. So a place that symmetry doesn't fix is usually taken from those bands, and is only rough.", "Coordinates of k are in the reciprocal axes of the conventional cell."], "values": {"band_gap_eV": 6.71, "gap_type": "indirect", "valence_top_at": "near k = (0, 0.33, 0)", "conduction_bottom_at": "Γ", "least_direct_gap_eV": 6.76, "least_direct_gap_at": "Γ", "band_gap_with_spin_orbit_eV": 6.71}, "structure": {"cell": {"a": 15.568, "b": 6.341, "c": 7.73, "beta": 90.54}, "sites": [["Rb", "4i", 0.2446, 0, 0.4689], ["Li", "2a", 0, 0, 0], ["Li", "2b", 0, 0.5, 0], ["Li", "4i", 0.0672, 0, 0.2897], ["Li", "4i", 0.3569, 0, 0.1343], ["Li", "8j", 0.0687, 0.2542, 0.633], ["Li", "8j", 0.1843, 0.2572, 0.1322], ["Si", "4i", 0.1468, 0, 0.861], ["Si", "4i", 0.4296, 0, 0.7066], ["O", "4i", 0.0522, 0, 0.7641], ["O", "4i", 0.1279, 0, 0.0697], ["O", "4i", 0.384, 0, 0.8975], ["O", "4i", 0.467, 0, 0.2506], ["O", "8j", 0.0984, 0.2831, 0.3944], ["O", "8j", 0.1965, 0.2172, 0.8063]], "relaxed_in": "r²SCAN", "starting_structure": "a calculated one from the Materials Project"}, "ground_state": {"method": "r²SCAN", "program": "dft", "energy_above_hull_meV_per_atom": 0, "band_gap_eV": 5.67, "magnetic_order": "none"}, "notes_on_the_results": {"notes": ["Spin–orbit coupling doesn't change the gap in r²SCAN on this structure, and so is taken not to change HSE06's."], "on_the_method": {"known_error": "In our tests on 19 crystals other than halides to which it gave over 6 eV, HSE06 missed the measured gap, mostly an edge of absorption, by 0.65 eV on average, and was usually too narrow."}}, "run_times": {"this_property": ["HSE06 single point with band energies (36 atoms, 18 k-points, bands at 5 k-points): 32 s on 16 vCPUs (AMD EPYC).", "r²SCAN+SOC single point with band energies (36 atoms, 30 k-points, with a search for the band edges over many further k-points): 22 s on 16 vCPUs (AMD EPYC).", "Together these used 14 vCPU-minutes.", "Of these, the runs added for a study of the band edges with spin–orbit coupling (methods run: r²SCAN+SOC) used 5.9 vCPU-minutes.", "A calculation may also rest on runs that weren't added for it."]}}